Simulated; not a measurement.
{"formula": "Sc2Mo3O12", "space_group": "Pbcn", "property": "point defect", "of": {"defect": "interstitial O"}, "method": {"name": "r²SCAN supercell at one k-point, searched from several starting structures in PBEsol, relaxed in VASP, given its energies by single points in our DFT code, corrected for its size, and set against HSE06's band edges", "program": "VASP 6.6.1 for the supercells' structures, with our DFT code for their energies, our DFT code for the band edges and the permittivity, and pydefect 0.10.1 for the correction", "known_error": "This sort of defect wasn't checked systematically, but donors' levels deeper than 0.1 eV were 0.4 eV from measured ones on average, and anion vacancies' 0.6 eV; formation energies were 0.5 eV off for Schottky and Frenkel pairs, nearly all in halides, and a like calculation of neutral oxygen vacancies was 0.8 eV off. All those tests but the oxygen vacancies' had VASP's energies for the supercells, and not our DFT code's. The cells weren't relaxed again in our DFT code, which would usually change the energies only slightly. A capture's relaxation and emission peak are more sensitive to that."}, "notes": ["Charges from +2 to −2 were calculated, in a supercell of 68 atoms whose images lie 9.6 Å apart. There, at one mean-value k-point, away from Γ, VASP relaxed 16 defect structures with PBEsol, and then, with r²SCAN, the best at each charge that the defect held. A relaxation stops, often at its first step in the second functional, once it is predicted to gain under 4 meV more in the first or 8 meV in the second, and that gain is counted. One that runs out of steps may have up to 50 meV left. The size correction (after Kumagai and Oba) uses a static permittivity of 8.4 to 9.1 by axis.", "The remaining notes are on the crystal's structure and ground state.", "In a wide-gap oxide of Ti, V, Nb, Ta, Mo or W, the gap in r²SCAN is typically 0 to 15% below the measured edge of absorption, by our tests."], "caution": "Some of these results are doubtful; see the notes after them.", "structure": {"cell": {"a": 13.296, "b": 9.591, "c": 9.686}, "sites": [["Sc", "8d", 0.119, 0.2492, 0.0349], ["Mo", "4c", 0, 0.9753, 0.25], ["Mo", "8d", 0.1447, 0.3968, 0.3804], ["O", "8d", 0.0275, 0.3231, 0.4225], ["O", "8d", 0.0592, 0.13, 0.8749], ["O", "8d", 0.0909, 0.0824, 0.1706], ["O", "8d", 0.1402, 0.4216, 0.9074], ["O", "8d", 0.1709, 0.3638, 0.2049], ["O", "8d", 0.2386, 0.3226, 0.4859]], "relaxed_in": "r²SCAN", "starting_structure": "a calculated one from the Materials Project"}, "values": {"host_band_gap_eV": 5.14, "stable_charges": [2, 1, 0, -2], "transition_levels": [{"charges": "+2/+1", "above_valence_band_eV": 0.52, "below_conduction_band_eV": 4.62}, {"charges": "+1/0", "above_valence_band_eV": 1.31, "below_conduction_band_eV": 3.83}, {"charges": "0/-2", "above_valence_band_eV": 3.22, "below_conduction_band_eV": 1.92}], "formation_energy_with_fermi_level_at_valence_band_top_eV": {"+2": 0.5, "+1": 1.02, "0": 2.34, "-1": 5.67, "-2": 8.78}, "formation_energy_with_fermi_level_in_mid_gap_eV": 2.34, "growth_for_these_energies": {"favours_the_defect": "most", "chemical_potentials_from_elements_at_0_K_eV": {"O": -1.1}, "in_equilibrium_with": ["O₂ gas at 1000 K and 1 bar"]}, "opposite_growth": {"chemical_potentials_from_elements_at_0_K_eV": {"O": -2.36}, "in_equilibrium_with": ["solid MoO₂ from the Materials Project", "solid Sc₂O₃ from the Materials Project"], "adds_to_formation_energy_eV": 1.26}, "unpaired_electrons": {"+2": 0, "+1": 1, "0": 0, "-2": 0}, "capture_of_a_carrier": {"charge_before": -2, "captures": "hole", "zero_phonon_line_eV": 3.12, "relaxation_energy_eV": 1.49, "mean_phonon_energy_meV": 43, "huang_rhys_factor": 34.5, "classical_barrier_to_nonradiative_capture_eV": 0.44, "emission_peak_if_radiative_eV": 1.62, "emission_width_at_300_K_eV": 0.72}}, "ground_state": {"method": "r²SCAN", "program": "our DFT code", "energy_above_hull_meV_per_atom": 0, "magnetic_order": "none"}, "notes_on_the_results": {"notes": ["Aligned by the mean electrostatic potential, HSE06's valence-band top lies 0.69 eV below r²SCAN's, and its conduction-band bottom 0.40 eV above r²SCAN's, whose gap is 4.06 eV with the supercell's settings. Unless it is said below, a deep level stays put while those edges move, so its depth changes by that edge's shift.", "The formation energies and levels are from single points in our DFT code with r²SCAN, at the same k-point, on the structures that VASP relaxed: the perfect cell's and the defect's at charges of +2, +1, 0, −1 and −2. The elements' energies are our DFT code's too, as the chemical potentials are. The structures, the spins, the orbitals that decide which states count and the relaxation that follows a capture are VASP's. So are r²SCAN's own gap and band edges above, and the energy by which the perfect crystal traps a carrier, which therefore compares only roughly with the energies here.", "The level (0/−2) takes more than one electron at once (negative U), and there the charge −1 lies 0.11 eV higher.", "At a charge of −2, it has 2 Mo at 2.04 to 2.17 Å, 1 Sc at 2.11 Å and 2 O at 2.43 to 2.48 Å, and one O atom has moved 1.0 Å away from it. At a charge of 0, it has 1 O at 1.53 Å, and one O atom has moved 0.7 Å away from it. At a charge of +1, with one unpaired electron and 87% of the atoms' spin on two O, it has 1 O at 1.37 Å. At a charge of +2, it has 2 O at 1.44 to 1.50 Å.", "From its element at 0 K, whatever else that would form, it costs 1.10 eV less.", "At a charge of −2 the defect can capture a hole from the valence-band top, which frees 3.12 eV. The atoms then move, by 6.2 amu^½ Å in mass-weighted distance, and give 1.49 eV to phonons, so the emission peaks at 1.62 eV. Of that relaxation, 0.28 eV is the correction for the cell's size, mostly for the ions' polarisation beyond it. The motion and its forces are only those within the cell. By the forces that set off that motion, the phonons' mean energy is 43 meV, and so the Huang–Rhys factor is 35. That makes the band 0.60 eV wide at half its height in the cold, and 0.72 eV at 300 K. The two states' parabolas cross 0.44 eV up, which is the classical barrier to capture without light. Any error in HSE06's gap passes into these energies. This capture is at the level (−1/−2), 3.12 eV above the valence-band top and 2.03 eV below the conduction-band bottom. That isn't among the levels above, since the state at a charge of −1 misses being stable by 0.11 eV where it comes nearest. In that state, with one unpaired electron and 89% of the atoms' spin on two O, it has 1 Mo at 1.95 Å, 1 O at 2.08 Å and 1 Sc at 2.12 Å, and 2 O atoms have moved 0.6 to 0.7 Å away from it. Stiff modes rule the phonons' mean energy, so the Huang–Rhys factor is a lower bound. The hole is taken from its band's edge, though by this method it first traps itself in this crystal, by 0.63 eV, which would lower the zero-phonon line by as much. In our tests in GaN, this method's emission peaks were 0.15 to 0.9 eV too low.", "O₂ is taken as no richer than at 1000 K and 1 bar, and all else is at 0 K. With the Fermi level less than 0.75 eV below the conduction-band bottom its energy is below zero, so it would form until it had pushed the Fermi level back.", "The level (+2/+1) lies inside r²SCAN's own valence band, and would leave the gap if it moved with that edge to HSE06's. By this method, the last hole at a charge of +2 is bound hardly more deeply, if at all, than one that traps itself in the perfect crystal, which gains 0.63 eV with its self-interaction avoided. So it may belong or pass to the host, and that charge may not be stable. Each charge's spin was chosen at a k-point that splits degenerate levels, and in PBEsol unless another came close there, so a higher one may be the true one. Only its likeliest places were calculated, so a lower one may have been missed. Only the nearest neighbours are listed, so longer bonds may be left out. In such a compound of Mo, HSE06's gap may be too wide as well as too narrow, and the levels' depths err with it. The edges' error also passes into the formation energies of charged states, and of those with a shallow or localised carrier."]}, "run_times": {"this_property": ["Our DFT code, r²SCAN single point, 7 runs: from 21 s (68 atoms, 1 k-point) to 99 s (69 atoms, 1 k-point, spin-polarised, charged cell) on 4 vCPUs (Intel Xeon), summing to 6.2 min.", "Our DFT code, HSE06 single point with band energies (68 atoms, 4 k-points, bands at 4 k-points): 8.2 min on 32 vCPUs (AMD EPYC).", "Our DFT code, r²SCAN single point with band energies (68 atoms, 3×3×3 k-mesh, bands at 4 k-points): 43 s on 4 vCPUs (AMD EPYC 9R45).", "Our DFT code, r²SCAN DFPT Γ-point phonons, permittivity and Born charges with their ground state (68 atoms, 8 k-points, further k-points of its own for the field's response): 12 s on one H100 GPU.", "pydefect, finite-size charge corrections, 17 runs: 2 to 3 s each on 4 vCPUs (AMD EPYC), summing to 38 s.", "Its runs, timed or not, include those on the perfect crystal, and any on an element, but not those behind its hull of competing phases."]}}